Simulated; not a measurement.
{"formula": "Li6BiP", "space_group": "R-3m", "property": "refractive index and optical absorption", "method": {"name": "r²SCAN with spin–orbit coupling, by independent particles, with the shift that would give HSE06's gap without the coupling, and without excitons, local fields or phonons", "program": "dft", "known_error": "In our tests it missed 15 measured gaps of compounds of Tl, Pb or Bi by 0.4 eV on average, mostly too low, and eight refractive indices were 4% too high."}, "notes": ["Each transition is smeared by 0.1 eV, which limits how well an onset is placed.", "The remaining notes are on the crystal's structure and ground state.", "Without spin–orbit coupling, the gap in r²SCAN of a compound of Pb, Bi or Po can be far wider than the real one, as it is in PbTe and Bi₂Te₃.", "With spin–orbit coupling a gap in r²SCAN is usually too narrow, so it needn't be nearer the real one than the gap without."], "caution": "Some of these results are doubtful; see the notes after them.", "structure": {"cell": {"a": 4.493, "c": 21.924}, "sites": [["Li", "6c", 0, 0, 0.1327], ["Li", "6c", 0, 0, 0.2562], ["Li", "6c", 0, 0, 0.3855], ["Bi", "3a", 0, 0, 0], ["P", "3b", 0, 0, 0.5]], "relaxed_in": "r²SCAN", "starting_structure": "a calculated one from the Alexandria database"}, "values": {"refractive_index_at_long_wavelengths": 2.94, "electronic_permittivity": 8.66, "refractive_index_at_589_nm": 3.44, "refractive_index_at_589_nm_by_polarisation": {"across c": 3.43, "along c": 3.44}, "birefringence_at_long_wavelengths": 0.01, "birefringence_at_589_nm": 0.01, "abbe_number": null, "onset_of_direct_absorption_at_1_per_μm_eV": 2.12, "onset_above_band_gap_eV": 1.64, "onset_of_direct_absorption_at_10_per_μm_eV": 2.73, "direct_absorption_at_589_nm_per_μm": 0.92, "efficiency_of_an_ideal_solar_cell_0.5_μm_thick_by_direct_absorption_percent": 2.6}, "ground_state": {"method": "r²SCAN", "program": "dft", "energy_above_hull_meV_per_atom": 60, "magnetic_order": "none"}, "notes_on_the_results": {"notes": ["Every transition is moved up by 0.15 eV, which without the coupling would make the least direct gap 1.98 eV, as in HSE06. The coupling narrows r²SCAN's least direct gap by 0.41 eV, to 1.42 eV, which the shift makes 1.57 eV. It narrows r²SCAN's band gap by 0.56 eV, and the same change turns the 1.04 eV in HSE06 into 0.49 eV.", "Direct absorption that is under 1 per μm, but can still matter in a thick piece, begins at the least direct gap of 1.57 eV.", "Some polarisation reaches 1 per μm at 1.95 eV, and at 2.32 eV all of them do, a spread of 0.37 eV. By axis, it is first reached at 2.32 eV across c and 1.95 eV along c.", "Up to 9 eV, the mean ε₂, smoothed by 0.1 eV, has a peak of 29 at 4.0 eV.", "Light of 589 nm lies above the direct gap, so the index there is the real part of a complex one, which we haven't tested and which can change fast with the wavelength. The mean index rises by 0.5087 from 656 to 486 nm, for an Abbe number of 4.8, which doesn't count, since the crystal absorbs at or near those wavelengths.", "Sunlight (AM1.5G) offers 66.8 mA/cm² above the band gap of 0.49 eV, of which a film 500 nm thick on a mirror, with no reflection at its front, absorbs 14.9 by direct transitions. With only the radiative loss of a perfect absorber with that gap, a film's efficiency would be 2.6%. With so indirect a gap a real film also absorbs with a phonon's help, as silicon does, and could be far more efficient.", "Without the coupling, by the same functional and shift, absorption would reach 1 per μm at 2.47 eV, which is 1.43 eV above its band gap of 1.04 eV; the spread between polarisations would be 0.50 eV; at 589 nm the absorption would be 0.16 per μm and the index 3.37; a film's efficiency would be 5.7%."]}, "run_times": {"this_property": ["r²SCAN single point (8 atoms, 108 k-points): 6 s on 4 vCPUs (Intel Xeon).", "HSE06 single point with band energies (8 atoms, 108 k-points, bands at 1 k-point): 11 s on 16 vCPUs (Intel Xeon).", "r²SCAN+SOC single point with band energies (8 atoms, 108 k-points, with a search for the band edges over many further k-points): 3 s on 16 vCPUs (AMD EPYC).", "r²SCAN+SOC single point with independent-particle optics (8 atoms, 256 k-points, 16,384-point k-mesh for the optics, 92 bands): 1.7 min on 16 vCPUs (AMD EPYC).", "r²SCAN single point with independent-particle optics (8 atoms, 256 k-points, 16,384-point k-mesh for the optics, 46 bands): 34 s on 16 vCPUs (Intel Xeon).", "r²SCAN single point with independent-particle optics (8 atoms, 196 k-points, 46 bands, k·p interpolation between the k-points): 44 s on 4 vCPUs (Intel Xeon).", "Together these used 44 vCPU-minutes."]}}